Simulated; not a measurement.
{"formula": "Ca2Ag5Zn2Al", "space_group": "P4/mbm", "property": "relaxed structure and formation energy", "method": {"name": "r²SCAN", "program": "dft", "known_error": "On alloys and other crystals with few anions or none in our tests, it missed measured formation enthalpies by 0.05 eV per atom and volumes by 1.5% on average. Its competing phases and elements may have used any of our builds. Put on one zero, their energies agreed within 0.13 meV per atom in nine of ten, but about one magnetic run in fifty ended in another state."}, "notes": ["A learned potential took the relaxation's first steps, and DFT finished it. No distortion of lower symmetry was looked for, except any that an order of spins or orbitals brings, so the crystal may be unstable against one.", "The hull is built from a list of measured and predicted phases of these elements, in the same method. Most of those were relaxed by a learned potential and then loosely by DFT, which in a few left the potential's cell as it was.", "In our tests the cohesive energies of 22 transition metals missed by 0.4 eV per atom on average, and a compound carries its elements' errors in proportion.", "The states at the Fermi level are averaged over about 0.1 eV.", "A label such as Ag1 counts that element's sites, in the structure's order.", "The formation energy is relative to fcc Ca, fcc Ag, hcp Zn and fcc Al.", "Our list of phases has no other structure of this formula, so none was compared."], "structure": {"cell": {"a": 10.104, "c": 3.826}, "sites": [["Ca", "4g", 0.1776, 0.6776, 0], ["Ag", "2c", 0, 0.5, 0.5], ["Ag", "8j", 0.0581, 0.1979, 0.5], ["Zn", "4g", 0.3791, 0.8791, 0], ["Al", "2a", 0, 0, 0]], "relaxed_in": "r²SCAN", "before_relaxation": {"source": "a calculated one from the Alexandria database", "space_group": "P4/mbm", "cell": {"a": 10.278, "c": 3.82}, "sites": [["Ca", "4g", 0.1759, 0.6759, 0], ["Ag", "2c", 0, 0.5, 0.5], ["Ag", "8j", 0.0589, 0.1956, 0.5], ["Zn", "4g", 0.377, 0.877, 0], ["Al", "2a", 0, 0, 0]]}}, "values": {"formation_energy_eV_per_atom": -0.159, "energy_above_hull_meV_per_atom": 93, "cohesive_energy_eV_per_atom": 2.66, "band_gap_eV": 0.0, "states_at_fermi_level_per_eV_per_atom": 0.37, "unenhanced_sommerfeld_coefficient_mJ_per_K2_per_mol_of_atoms": 0.87, "density_g_per_cm3": 6.61, "volume_Å3_per_atom": 19.53, "magnetic_order": "none", "dimensions_of_bonding": 3, "is_polar": false, "nearest_neighbours_Å": {"Ag–Zn": 2.58, "Ag–Al": 2.83, "Ca–Zn": 2.88}, "neighbours": {"Ca": "3 Zn (1 at 2.88 and 2 at 3.07 Å) and 10 Ag (2 at 3.18, 4 at 3.29 and 4 at 3.30 Å)", "Ag1": "4 Zn at 2.58 Å, 4 Ag at 3.11 Å and 4 Ca at 3.18 Å", "Ag2": "2 Zn at 2.72 Å, 2 Al at 2.83 Å, 3 Ag (2 at 2.95 and 1 at 3.11 Å) and 4 Ca (2 at 3.29 and 2 at 3.30 Å)", "Zn": "6 Ag (2 at 2.58 and 4 at 2.72 Å) and 3 Ca (1 at 2.88 and 2 at 3.07 Å)", "Al": "8 Ag at 2.83 Å [distorted cube]"}, "shortest_distances_of_other_pairs_Å": {"Zn–Zn": 3.45, "Ca–Al": 3.72, "Ca–Ca": 3.83, "Al–Al": 3.83}, "lowest_mixture_of_other_formulas": [{"formula": "CaAg2Zn3", "space_group": "P6/mmm", "share_of_atoms": 0.4, "formation_energy_eV_per_atom": -0.238, "structure_is_from": "Alexandria"}, {"formula": "Ca2Ag6Al3", "space_group": "R-3c", "share_of_atoms": 0.367, "formation_energy_eV_per_atom": -0.268, "structure_is_by_analogy": true}, {"formula": "CaAg2", "space_group": "Imma", "share_of_atoms": 0.133, "formation_energy_eV_per_atom": -0.28, "structure_is_from": "the Materials Project"}, {"formula": "Ca2Ag7", "space_group": "Cmcm", "share_of_atoms": 0.1, "formation_energy_eV_per_atom": -0.218, "structure_is_from": "the Materials Project"}], "energy_above_that_mixture_meV_per_atom": 93}, "notes_on_the_results": {"notes": ["No lower state came from starting with parallel spins."]}, "run_times": {"relaxation_and_ground_state": ["The learned potential PET-MAD, first guess at the structure, which DFT may not use (20 atoms): 11 s on 4 vCPUs (AMD EPYC).", "r²SCAN single point, 4 runs (20 atoms): from 10 s (80 k-points, light settings) to 24 s (80 k-points, spin-polarised, light settings) on 4 vCPUs (AMD EPYC), summing to 71 s.", "r²SCAN single point (20 atoms, 224 k-points): 7 s on 16 vCPUs (AMD EPYC).", "r²SCAN relaxation, 2 runs (20 atoms): 10 s (108 k-points, 6 steps) and 33 s (224 k-points, 7 steps) on 16 vCPUs.", "r²SCAN single point with band energies (20 atoms, 108 k-points, bands at 90 k-points): 36 s on 16 vCPUs (Intel Xeon).", "Together these used 28 vCPU-minutes."]}}